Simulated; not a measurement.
{"formula": "Zr5Al3C", "space_group": "P6_3/mcm", "property": "a calculation that gave no result", "of": {"calculation": "a core-hole calculation", "settings": {"element": "Al", "functional": "hse06"}}, "method": {"name": "a core-hole calculation in HSE06, for the crystal as relaxed in r²SCAN", "program": "dft"}, "structure": {"cell": {"a": 8.317, "c": 5.628}, "sites": [["Zr", "4d", "1/3", "2/3", 0], ["Zr", "6g", 0.223, 0, 0.25], ["Al", "6g", 0.5992, 0, 0.25], ["C", "2b", 0, 0, 0]], "relaxed_in": "r²SCAN", "starting_structure": "a calculated one from the Materials Project"}, "ground_state": {"method": "r²SCAN", "program": "dft", "energy_above_hull_meV_per_atom": 61, "magnetic_order": "none"}, "notes_on_the_results": {"notes": ["The DFT code gave no binding energy, since with the hole the supercell's moments or occupations changed by more than it allows for a hole."]}, "run_times": {"this_calculation": ["HSE06 single point (18 atoms, 108 k-points): 60 s on 16 vCPUs (AMD EPYC).", "HSE06 ΔSCF core-level binding energy from a ground state and a spin-polarised core-hole run, with its final state rejected (72 atoms, 3×3×3 k-mesh): 3.6 h on 32 vCPUs (Intel Xeon).", "Together these used 116 vCPU-hours."]}}